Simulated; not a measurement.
{"material": "amorphous AlN on GaSb", "family": "amorphous insulators on silicon, germanium and other cubic channels", "design": {"channel": "GaSb", "host": "Al", "guest": null, "share": 0.1, "nitrogen": 1}, "what": "one periodic stack of amorphous AlN and GaSb(001), with two interfaces", "formula": "Al110Ga48N118Sb40", "method": "A stack is periodic, with two abrupt interfaces on GaSb(001), and has no native oxide, interlayer, hydrogen or fixed charge. Both of the channel's faces end in Ga. The insulator has just enough extra anions to take the electrons of the faces' cut bonds. The insulator was melted and quenched between the faces by the learned potential PET-MAD, with every mass set to 25 u, under restraints that keep the channel whole, its back bonds free of anions, the anions apart and the film unpolarised. Then r²SCAN relaxed it for up to about eight steps at one k-point, with the channel's inner planes held, and lined up the two sides by the potentials at their atoms. The insulator's edges are medians over 6 cells of the glass alone, which PET-MAD quenched and r²SCAN relaxed. They are from PBE0 with 1/ε∞ of exact exchange, in one snapshot of PET-MAD's zero-point and 300 K vibrations. The channel's edges are HSE06's at r²SCAN's lattice, with the valence edge raised as spin–orbit coupling raises r²SCAN's. The code is our DFT code, but for the channel's lattice and spin–orbit shift and the glass's ε∞, which are VASP's.", "check_against_measurements": {"summary": "This method failed its check, against internal photoemission from one group on 12 channels and photoemission from seven groups on silicon. Between channels, a change in the insulator's conduction edge over the channel's valence edge was 0.68 eV off (root mean square), where 0.5 was allowed and predicting no change gives 0.70. A change of insulator was 0.69 eV off for electrons, against 0.64, and 0.87 for holes, against 0.92. Without silica, both were about twice as far off as predicting no change. Against internal photoemission, the conduction edges of insulators other than silica lay 0.5 eV too low on silicon, on average, and 0.5 eV too high on germanium. Barriers for holes were 0.7 eV too high on average, and Al₂O₃'s and HfO₂'s on silicon 0.9 to 2.3 eV too high. Nine of the alloy channels weren't compared, SiGe among them. The channel's gap, which the barrier for electrons subtracts, is unchecked, as are the density, the permittivity and the bonds.", "properties": {}}, "caveats": ["The potential feels no long-range field, and it sets where the ions near the interface end up, and so the interface's dipole. Melting eight pairs again in r²SCAN moved their mean barriers by up to 0.7 eV, and the standard errors leave that out.", "A stack has a gap if r²SCAN gives it over 0.3 eV at its one k-point. The others are averaged in, and the mean is unsound if they are the majority.", "By our own rule, a cell is partly crystallised if its cations' strongest Bragg peak is over half a perfect crystal's. Glassy ones have 0.15 to 0.4 of it, and some lie between.", "The hybrid's gaps of these glasses can miss those of real films by about 2 eV either way. Silica's is 9.9 eV against a measured 8.9 (Afanas'ev and Stesmans, 2000)."], "this_stack": {"electron_barrier_ev": 1.495, "hole_barrier_ev": 1.627, "r2scan_gap_at_one_k_point_ev": 0.07}, "mean_of_all_stacks": {"electron_barrier_ev": 1.417, "hole_barrier_ev": 1.705, "percent_with_a_gap": 50.0}, "partly_crystallised": false, "strongest_bragg_peak_of_the_cations": 0.144, "mean_atom_of_the_channel_faces": {"bonds_to_insulator_anions": 1.5, "bonds_to_insulator_cations": 0.438, "bonds_along_the_face": 0.0, "share_with_under_four_bonds": 0.562}, "largest_force_left_ev_angstrom": 0.352, "quench_ps": 13.8, "structure_from_learned_potential": {"lattice_angstrom": [[12.272, 0.0, 0.0], [0.0, 12.272, 0.0], [0.0, 0.0, 35.554]], "sites_fractional": [["Ga", 0.0357, 0.027, 0.4332], ["Ga", 0.255, 0.2483, 0.4368], ["Ga", 0.0715, 0.4877, 0.459], ["Ga", 0.2537, 0.7195, 0.4373], ["Ga", 0.5, 0.0042, 0.4146], ["Ga", 0.7881, 0.2681, 0.439], ["Ga", 0.5124, 0.5302, 0.4321], ["Ga", 0.7491, 0.773, 0.4273], ["Sb", 0.1205, 0.374, 0.3932], ["Sb", 0.3596, 0.1313, 0.3836], ["Sb", 0.1258, 0.8644, 0.3935], ["Sb", 0.3716, 0.6171, 0.3848], ["Sb", 0.6333, 0.3769, 0.396], ["Sb", 0.8772, 0.1228, 0.391], ["Sb", 0.6234, 0.8709, 0.3785], ["Sb", 0.8812, 0.6215, 0.3976], ["Ga", 0.9996, 0.2524, 0.3468], ["Ga", 0.24, 0.99, 0.3456], ["Ga", 0.9911, 0.7467, 0.3489], ["Ga", 0.2422, 0.4908, 0.3457], ["Ga", 0.5038, 0.2554, 0.3472], ["Ga", 0.7551, 0.0038, 0.3435], ["Ga", 0.4924, 0.7417, 0.3421], ["Ga", 0.7569, 0.5097, 0.3489], ["Sb", 0.125, 0.125, 0.302], ["Sb", 0.375, 0.375, 0.302], ["Sb", 0.125, 0.625, 0.302], ["Sb", 0.375, 0.875, 0.302], ["Sb", 0.625, 0.125, 0.302], ["Sb", 0.875, 0.375, 0.302], ["Sb", 0.625, 0.625, 0.302], ["Sb", 0.875, 0.875, 0.302], ["Ga", 0.0, 0.0, 0.2589], ["Ga", 0.25, 0.25, 0.2589], ["Ga", 0.0, 0.5, 0.2589], ["Ga", 0.25, 0.75, 0.2589], ["Ga", 0.5, 0.0, 0.2589], ["Ga", 0.75, 0.25, 0.2589], ["Ga", 0.5, 0.5, 0.2589], ["Ga", 0.75, 0.75, 0.2589], ["Sb", 0.125, 0.375, 0.2157], ["Sb", 0.375, 0.125, 0.2157], ["Sb", 0.125, 0.875, 0.2157], ["Sb", 0.375, 0.625, 0.2157], ["Sb", 0.625, 0.375, 0.2157], ["Sb", 0.875, 0.125, 0.2157], ["Sb", 0.625, 0.875, 0.2157], ["Sb", 0.875, 0.625, 0.2157], ["Ga", 0.0, 0.25, 0.1726], ["Ga", 0.25, 0.0, 0.1726], ["Ga", 0.0, 0.75, 0.1726], ["Ga", 0.25, 0.5, 0.1726], ["Ga", 0.5, 0.25, 0.1726], ["Ga", 0.75, 0.0, 0.1726], ["Ga", 0.5, 0.75, 0.1726], ["Ga", 0.75, 0.5, 0.1726], ["Sb", 0.125, 0.125, 0.1294], ["Sb", 0.375, 0.375, 0.1294], ["Sb", 0.125, 0.625, 0.1294], ["Sb", 0.375, 0.875, 0.1294], ["Sb", 0.625, 0.125, 0.1294], ["Sb", 0.875, 0.375, 0.1294], ["Sb", 0.625, 0.625, 0.1294], ["Sb", 0.875, 0.875, 0.1294], ["Ga", 0.9961, 0.0063, 0.0866], ["Ga", 0.2574, 0.2488, 0.0847], ["Ga", 0.0033, 0.5009, 0.0884], ["Ga", 0.2464, 0.7555, 0.0846], ["Ga", 0.4965, 0.0061, 0.086], ["Ga", 0.7465, 0.2473, 0.081], ["Ga", 0.5039, 0.4963, 0.0847], ["Ga", 0.7566, 0.7429, 0.0868], ["Sb", 0.1548, 0.4079, 0.046], ["Sb", 0.3898, 0.1375, 0.038], ["Sb", 0.1088, 0.8746, 0.0426], ["Sb", 0.3833, 0.6269, 0.0416], ["Sb", 0.6115, 0.3736, 0.0328], ["Sb", 0.8947, 0.1402, 0.0376], ["Sb", 0.6426, 0.8872, 0.0464], ["Sb", 0.8708, 0.6035, 0.0443], ["Ga", 0.0586, 0.2859, 0.9994], ["Ga", 0.2067, 0.0482, 0.016], ["Ga", 0.9644, 0.7377, 0.9974], ["Ga", 0.2929, 0.4963, 0.9883], ["Ga", 0.4743, 0.2983, 0.9743], ["Ga", 0.8133, 0.9628, 0.004], ["Ga", 0.53, 0.7454, 0.0075], ["Ga", 0.7545, 0.4841, 0.9901], ["N", 0.296, 0.9813, 0.5153], ["N", 0.03, 0.3188, 0.9488], ["N", 0.7005, 0.5798, 0.7561], ["Al", 0.4891, 0.2814, 0.8685], ["Al", 0.5811, 0.5646, 0.5915], ["Al", 0.6588, 0.9011, 0.8849], ["N", 0.8171, 0.8018, 0.7231], ["N", 0.2823, 0.4718, 0.6805], ["Al", 0.3013, 0.3948, 0.8481], ["Al", 0.0573, 0.9877, 0.6977], ["Al", 0.8686, 0.931, 0.7466], ["N", 0.516, 0.8454, 0.5101], ["Al", 0.9331, 0.9278, 0.8383], ["N", 0.2916, 0.5842, 0.9424], ["Al", 0.0471, 0.1605, 0.9422], ["Al", 0.0144, 0.8428, 0.5538], ["N", 0.1872, 0.6948, 0.8847], ["Al", 0.8337, 0.7156, 0.8751], ["Al", 0.7397, 0.7583, 0.954], ["Al", 0.5608, 0.593, 0.6788], ["N", 0.8467, 0.1923, 0.6592], ["N", 0.5228, 0.1305, 0.8632], ["N", 0.0502, 0.3829, 0.6714], ["N", 0.7111, 0.7648, 0.902], ["Al", 0.3507, 0.581, 0.7895], ["Al", 0.6023, 0.2195, 0.7622], ["N", 0.4269, 0.4875, 0.7559], ["N", 0.6825, 0.0213, 0.5265], ["Al", 0.7124, 0.4707, 0.6448], ["N", 0.5441, 0.2506, 0.9295], ["Al", 0.7407, 0.18, 0.6132], ["Al", 0.0912, 0.3336, 0.8996], ["Al", 0.9912, 0.5204, 0.6576], ["Al", 0.346, 0.5644, 0.7171], ["Al", 0.3856, 0.3453, 0.7387], ["N", 0.9765, 0.073, 0.8534], ["N", 0.8451, 0.4503, 0.8069], ["Al", 0.3466, 0.9567, 0.6808], ["N", 0.4513, 0.2252, 0.762], ["N", 0.7328, 0.2434, 0.5615], ["N", 0.0689, 0.9866, 0.5636], ["Al", 0.9864, 0.1316, 0.6539], ["N", 0.9033, 0.1456, 0.9314], ["N", 0.8435, 0.7935, 0.637], ["Al", 0.3755, 0.6769, 0.5704], ["Al", 0.8502, 0.2948, 0.5354], ["N", 0.8331, 0.0423, 0.5944], ["Al", 0.3467, 0.1087, 0.5429], ["Al", 0.9712, 0.6981, 0.8104], ["Al", 0.2203, 0.1828, 0.7016], ["Al", 0.5955, 0.574, 0.5202], ["N", 0.4077, 0.7133, 0.7988], ["N", 0.8605, 0.5709, 0.8825], ["Al", 0.1044, 0.9273, 0.6158], ["N", 0.0757, 0.4785, 0.7465], ["Al", 0.0051, 0.234, 0.4913], ["Al", 0.9795, 0.7224, 0.6348], ["N", 0.3369, 0.0826, 0.7087], ["Al", 0.572, 0.5023, 0.7758], ["Al", 0.3289, 0.775, 0.7605], ["Al", 0.8518, 0.9498, 0.6354], ["N", 0.8499, 0.8148, 0.5525], ["Al", 0.095, 0.8403, 0.7738], ["N", 0.9601, 0.333, 0.8722], ["Al", 0.2622, 0.9534, 0.9161], ["N", 0.596, 0.5762, 0.824], ["Al", 0.6534, 0.3536, 0.5796], ["N", 0.4459, 0.3055, 0.6897], ["Al", 0.5626, 0.9491, 0.7864], ["N", 0.859, 0.4517, 0.6459], ["Al", 0.1609, 0.5605, 0.8612], ["N", 0.4651, 0.916, 0.6502], ["Al", 0.4646, 0.1695, 0.7113], ["N", 0.7966, 0.2023, 0.822], ["Al", 0.2331, 0.3124, 0.5062], ["Al", 0.1059, 0.6199, 0.7261], ["N", 0.0735, 0.1025, 0.4751], ["Al", 0.3792, 0.16, 0.8009], ["Al", 0.8576, 0.5321, 0.5097], ["N", 0.7693, 0.615, 0.9635], ["Al", 0.744, 0.8205, 0.6774], ["N", 0.0187, 0.6593, 0.6844], ["Al", 0.5276, 0.8174, 0.5607], ["N", 0.2824, 0.5847, 0.6007], ["Al", 0.0867, 0.8076, 0.8727], ["N", 0.2507, 0.0076, 0.8645], ["N", 0.8187, 0.7147, 0.8205], ["N", 0.6483, 0.4616, 0.6923], ["N", 0.6328, 0.3425, 0.8599], ["Al", 0.7294, 0.8355, 0.8059], ["N", 0.0154, 0.8974, 0.7336], ["N", 0.2463, 0.6367, 0.7487], ["N", 0.2289, 0.9692, 0.6442], ["Al", 0.5613, 0.4862, 0.8642], ["N", 0.7386, 0.6133, 0.5137], ["Al", 0.0831, 0.6661, 0.5004], ["N", 0.594, 0.8716, 0.8367], ["N", 0.1338, 0.3743, 0.5845], ["Al", 0.289, 0.1505, 0.8786], ["Al", 0.3505, 0.3452, 0.6534], ["N", 0.3168, 0.8195, 0.9322], ["Al", 0.9839, 0.8561, 0.9342], ["N", 0.8626, 0.2914, 0.4818], ["Al", 0.7337, 0.4359, 0.7355], ["N", 0.6599, 0.3282, 0.6294], ["N", 0.6345, 0.0888, 0.7908], ["Al", 0.2612, 0.9802, 0.8147], ["N", 0.6327, 0.8327, 0.7663], ["Al", 0.1584, 0.4047, 0.7081], ["Al", 0.2742, 0.4347, 0.5809], ["Al", 0.894, 0.2993, 0.9259], ["Al", 0.9553, 0.7533, 0.7208], ["Al", 0.4425, 0.7233, 0.4895], ["Al", 0.0529, 0.4456, 0.5446], ["Al", 0.9279, 0.4768, 0.8511], ["Al", 0.8634, 0.0765, 0.8902], ["N", 0.5266, 0.6641, 0.5593], ["N", 0.3599, 0.8103, 0.4563], ["N", 0.9743, 0.2087, 0.5428], ["N", 0.6483, 0.3628, 0.7734], ["N", 0.1485, 0.1521, 0.9822], ["N", 0.1287, 0.5743, 0.5407], ["N", 0.9995, 0.5857, 0.6107], ["N", 0.896, 0.4413, 0.55], ["Al", 0.4481, 0.3577, 0.5495], ["Al", 0.4688, 0.8296, 0.9272], ["N", 0.4232, 0.4297, 0.8775], ["Al", 0.9507, 0.3995, 0.7673], ["N", 0.3278, 0.3514, 0.9598], ["N", 0.572, 0.7558, 0.9583], ["Al", 0.6022, 0.9692, 0.6298], ["Al", 0.7848, 0.7527, 0.51], ["N", 0.0396, 0.57, 0.8299], ["Al", 0.7764, 0.5301, 0.9203], ["Al", 0.1305, 0.6375, 0.5884], ["N", 0.5965, 0.1107, 0.607], ["N", 0.8587, 0.8522, 0.971], ["Al", 0.1552, 0.2218, 0.7734], ["Al", 0.7555, 0.9458, 0.5619], ["N", 0.0647, 0.139, 0.7043], ["N", 0.839, 0.0827, 0.7372], ["N", 0.3269, 0.6869, 0.5218], ["N", 0.5736, 0.4478, 0.5524], ["N", 0.1537, 0.1894, 0.9023], ["N", 0.6238, 0.7322, 0.6884], ["Al", 0.3283, 0.9897, 0.7518], ["Al", 0.6485, 0.3591, 0.9151], ["N", 0.9353, 0.8285, 0.8851], ["Al", 0.4086, 0.9312, 0.4833], ["Al", 0.9407, 0.1971, 0.7376], ["N", 0.4764, 0.7124, 0.8854], ["Al", 0.4884, 0.9845, 0.8525], ["Al", 0.2594, 0.2077, 0.9501], ["Al", 0.4993, 0.1046, 0.9156], ["Al", 0.2606, 0.5593, 0.5109], ["N", 0.111, 0.8055, 0.5165], ["N", 0.1969, 0.4293, 0.8867], ["Al", 0.8704, 0.5157, 0.5965], ["Al", 0.3354, 0.6956, 0.8982], ["N", 0.3198, 0.4224, 0.5287], ["N", 0.0747, 0.1686, 0.6128], ["Al", 0.5191, 0.7226, 0.8323], ["N", 0.0324, 0.6992, 0.7629], ["Al", 0.1075, 0.2357, 0.5655], ["N", 0.5109, 0.5367, 0.6341], ["N", 0.9945, 0.978, 0.6512], ["N", 0.4791, 0.2041, 0.5443], ["Al", 0.5926, 0.3214, 0.6776], ["N", 0.4174, 0.6567, 0.6865], ["Al", 0.7471, 0.1057, 0.6939], ["Al", 0.8943, 0.3356, 0.6755], ["N", 0.7238, 0.9723, 0.6658], ["Al", 0.2311, 0.1169, 0.6248], ["N", 0.8668, 0.3424, 0.7275], ["N", 0.0587, 0.7421, 0.9576], ["Al", 0.3212, 0.4512, 0.9171], ["N", 0.2316, 0.2985, 0.7363], ["N", 0.3683, 0.8282, 0.5766], ["N", 0.2388, 0.1078, 0.7865], ["Al", 0.5933, 0.6621, 0.9147], ["N", 0.7391, 0.841, 0.472], ["Al", 0.9628, 0.0889, 0.574], ["N", 0.1052, 0.9407, 0.9148], ["N", 0.5214, 0.9532, 0.906], ["N", 0.2524, 0.5091, 0.8188], ["N", 0.3463, 0.1026, 0.9267], ["N", 0.0919, 0.3659, 0.4974], ["Al", 0.1911, 0.7066, 0.9412], ["Al", 0.4617, 0.1883, 0.5982], ["Al", 0.6679, 0.1282, 0.8445], ["N", 0.6228, 0.5164, 0.9103], ["Al", 0.1192, 0.3125, 0.6326], ["N", 0.7799, 0.3857, 0.941], ["N", 0.649, 0.8615, 0.5916], ["Al", 0.3614, 0.9359, 0.6106], ["Al", 0.9445, 0.2212, 0.8332], ["Al", 0.686, 0.7238, 0.7375], ["N", 0.2393, 0.2414, 0.6542], ["N", 0.5139, 0.5934, 0.4772], ["N", 0.7384, 0.0229, 0.8745], ["Al", 0.1042, 0.0515, 0.8788], ["N", 0.079, 0.7849, 0.6013], ["N", 0.3511, 0.0831, 0.5952], ["Al", 0.6221, 0.1366, 0.5493], ["N", 0.1878, 0.5998, 0.4652], ["Al", 0.1338, 0.5464, 0.7887], ["N", 0.8368, 0.9432, 0.7984], ["Al", 0.1526, 0.0426, 0.5177], ["Al", 0.6258, 0.9367, 0.49], ["N", 0.047, 0.8351, 0.8231], ["N", 0.7313, 0.5865, 0.6036], ["N", 0.2345, 0.8856, 0.7758], ["Al", 0.7328, 0.3426, 0.8174], ["Al", 0.2622, 0.8276, 0.5295], ["Al", 0.3661, 0.5722, 0.6452], ["Al", 0.7837, 0.0838, 0.7871], ["N", 0.0101, 0.2548, 0.7839], ["N", 0.345, 0.2484, 0.8435], ["N", 0.9653, 0.5855, 0.4806], ["N", 0.6221, 0.1863, 0.7081], ["Al", 0.7584, 0.7462, 0.5961], ["N", 0.52, 0.0175, 0.4636], ["N", 0.3866, 0.8677, 0.7225], ["N", 0.4187, 0.0007, 0.8024], ["N", 0.2158, 0.1841, 0.5342], ["Al", 0.7505, 0.583, 0.8065], ["Al", 0.4818, 0.7959, 0.688], ["N", 0.3859, 0.3377, 0.601]]}, "structure_after_r2scan": {"lattice_angstrom": [[12.272, 0.0, 0.0], [0.0, 12.272, 0.0], [0.0, 0.0, 35.554]], "sites_fractional": [["Ga", 0.027, 0.0192, 0.4334], ["Ga", 0.2604, 0.2485, 0.4378], ["Ga", 0.0628, 0.4708, 0.4604], ["Ga", 0.2418, 0.7037, 0.4399], ["Ga", 0.498, 0.0073, 0.4168], ["Ga", 0.7829, 0.2638, 0.4393], ["Ga", 0.5078, 0.5264, 0.4324], ["Ga", 0.7387, 0.7716, 0.4286], ["Sb", 0.1193, 0.3724, 0.3933], ["Sb", 0.3591, 0.1325, 0.3837], ["Sb", 0.1254, 0.8601, 0.3952], ["Sb", 0.3685, 0.6175, 0.3856], ["Sb", 0.6305, 0.3755, 0.397], ["Sb", 0.8771, 0.1232, 0.3908], ["Sb", 0.6203, 0.8746, 0.3787], ["Sb", 0.8718, 0.6279, 0.3966], ["Ga", 0.0003, 0.2508, 0.3467], ["Ga", 0.2389, 0.9881, 0.3463], ["Ga", 0.995, 0.7485, 0.3487], ["Ga", 0.2425, 0.4901, 0.3458], ["Ga", 0.5038, 0.255, 0.347], ["Ga", 0.7553, 0.004, 0.3437], ["Ga", 0.4911, 0.7408, 0.3427], ["Ga", 0.7536, 0.5029, 0.3491], ["Sb", 0.125, 0.125, 0.302], ["Sb", 0.375, 0.375, 0.302], ["Sb", 0.125, 0.625, 0.302], ["Sb", 0.375, 0.875, 0.302], ["Sb", 0.625, 0.125, 0.302], ["Sb", 0.875, 0.375, 0.302], ["Sb", 0.625, 0.625, 0.302], ["Sb", 0.875, 0.875, 0.302], ["Ga", 0.0, 0.0, 0.2589], ["Ga", 0.25, 0.25, 0.2589], ["Ga", 0.0, 0.5, 0.2589], ["Ga", 0.25, 0.75, 0.2589], ["Ga", 0.5, 0.0, 0.2589], ["Ga", 0.75, 0.25, 0.2589], ["Ga", 0.5, 0.5, 0.2589], ["Ga", 0.75, 0.75, 0.2589], ["Sb", 0.125, 0.375, 0.2157], ["Sb", 0.375, 0.125, 0.2157], ["Sb", 0.125, 0.875, 0.2157], ["Sb", 0.375, 0.625, 0.2157], ["Sb", 0.625, 0.375, 0.2157], ["Sb", 0.875, 0.125, 0.2157], ["Sb", 0.625, 0.875, 0.2157], ["Sb", 0.875, 0.625, 0.2157], ["Ga", 0.0, 0.25, 0.1726], ["Ga", 0.25, 0.0, 0.1726], ["Ga", 0.0, 0.75, 0.1726], ["Ga", 0.25, 0.5, 0.1726], ["Ga", 0.5, 0.25, 0.1726], ["Ga", 0.75, 0.0, 0.1726], ["Ga", 0.5, 0.75, 0.1726], ["Ga", 0.75, 0.5, 0.1726], ["Sb", 0.125, 0.125, 0.1294], ["Sb", 0.375, 0.375, 0.1294], ["Sb", 0.125, 0.625, 0.1294], ["Sb", 0.375, 0.875, 0.1294], ["Sb", 0.625, 0.125, 0.1294], ["Sb", 0.875, 0.375, 0.1294], ["Sb", 0.625, 0.625, 0.1294], ["Sb", 0.875, 0.875, 0.1294], ["Ga", 0.0021, 0.0, 0.0852], ["Ga", 0.2591, 0.2464, 0.085], ["Ga", 0.0076, 0.4961, 0.0892], ["Ga", 0.2409, 0.7591, 0.0843], ["Ga", 0.4986, 0.0038, 0.0857], ["Ga", 0.7446, 0.2465, 0.081], ["Ga", 0.5026, 0.497, 0.0847], ["Ga", 0.7558, 0.7418, 0.0872], ["Sb", 0.1472, 0.3949, 0.0452], ["Sb", 0.3828, 0.1278, 0.0373], ["Sb", 0.0991, 0.8599, 0.0389], ["Sb", 0.3709, 0.6198, 0.0424], ["Sb", 0.6021, 0.3661, 0.0333], ["Sb", 0.8873, 0.1298, 0.0377], ["Sb", 0.6372, 0.8789, 0.0454], ["Sb", 0.8688, 0.5953, 0.0475], ["Ga", 0.0423, 0.269, 0.0016], ["Ga", 0.1964, 0.0367, 0.0177], ["Ga", 0.913, 0.6748, 0.9821], ["Ga", 0.2794, 0.4824, 0.9899], ["Ga", 0.4598, 0.279, 0.9773], ["Ga", 0.8085, 0.9478, 0.0033], ["Ga", 0.5178, 0.7363, 0.0089], ["Ga", 0.7497, 0.4727, 0.9929], ["N", 0.2819, 0.9658, 0.517], ["N", 0.0169, 0.3055, 0.9504], ["N", 0.685, 0.5628, 0.7578], ["Al", 0.477, 0.2653, 0.8709], ["Al", 0.5664, 0.5487, 0.5933], ["Al", 0.6435, 0.8853, 0.8856], ["N", 0.8026, 0.7852, 0.725], ["N", 0.2678, 0.4555, 0.6819], ["Al", 0.2894, 0.3784, 0.85], ["Al", 0.042, 0.973, 0.6995], ["Al", 0.8546, 0.9151, 0.7481], ["N", 0.5028, 0.8304, 0.5122], ["Al", 0.9196, 0.911, 0.8397], ["N", 0.2766, 0.5684, 0.9439], ["Al", 0.0341, 0.148, 0.9439], ["Al", 0.0008, 0.8271, 0.5551], ["N", 0.1715, 0.6781, 0.8866], ["Al", 0.8199, 0.7003, 0.8759], ["Al", 0.7191, 0.7499, 0.9531], ["Al", 0.5462, 0.5769, 0.68], ["N", 0.8325, 0.1765, 0.6609], ["N", 0.5115, 0.1154, 0.8653], ["N", 0.0361, 0.3665, 0.6729], ["N", 0.6938, 0.7471, 0.9015], ["Al", 0.3359, 0.5641, 0.7906], ["Al", 0.588, 0.203, 0.7637], ["N", 0.4127, 0.4704, 0.7574], ["N", 0.6699, 0.0063, 0.5288], ["Al", 0.6999, 0.454, 0.6462], ["N", 0.5319, 0.2349, 0.9321], ["Al", 0.7267, 0.1652, 0.615], ["Al", 0.0782, 0.318, 0.9011], ["Al", 0.9776, 0.5042, 0.659], ["Al", 0.3311, 0.548, 0.7186], ["Al", 0.3715, 0.3286, 0.7399], ["N", 0.9621, 0.0564, 0.8551], ["N", 0.8306, 0.4345, 0.8088], ["Al", 0.3331, 0.9412, 0.6824], ["N", 0.4371, 0.2086, 0.7634], ["N", 0.7195, 0.2279, 0.5631], ["N", 0.0554, 0.9712, 0.565], ["Al", 0.9718, 0.1156, 0.6551], ["N", 0.8903, 0.1312, 0.9329], ["N", 0.8296, 0.7777, 0.6389], ["Al", 0.3618, 0.6611, 0.5724], ["Al", 0.8371, 0.2808, 0.5375], ["N", 0.82, 0.0266, 0.5962], ["Al", 0.3329, 0.0934, 0.5444], ["Al", 0.9581, 0.6814, 0.8119], ["Al", 0.206, 0.1671, 0.7028], ["Al", 0.5829, 0.5572, 0.5219], ["N", 0.3934, 0.6962, 0.7998], ["N", 0.8508, 0.5567, 0.8844], ["Al", 0.0904, 0.9113, 0.6173], ["N", 0.0612, 0.4613, 0.7483], ["Al", 0.992, 0.2205, 0.493], ["Al", 0.9656, 0.7068, 0.6366], ["N", 0.3225, 0.067, 0.7103], ["Al", 0.557, 0.4856, 0.7776], ["Al", 0.3135, 0.7588, 0.7619], ["Al", 0.8382, 0.9339, 0.6371], ["N", 0.8354, 0.7973, 0.5543], ["Al", 0.0808, 0.8241, 0.7753], ["N", 0.9466, 0.3174, 0.8737], ["Al", 0.2476, 0.9365, 0.9178], ["N", 0.5819, 0.5603, 0.8261], ["Al", 0.6403, 0.3386, 0.5812], ["N", 0.4317, 0.289, 0.691], ["Al", 0.5479, 0.9334, 0.7882], ["N", 0.8461, 0.4353, 0.6473], ["Al", 0.1475, 0.5437, 0.8624], ["N", 0.4514, 0.9006, 0.652], ["Al", 0.4506, 0.1532, 0.7128], ["N", 0.7818, 0.1858, 0.8239], ["Al", 0.2209, 0.2976, 0.5072], ["Al", 0.0893, 0.603, 0.7281], ["N", 0.0586, 0.0888, 0.477], ["Al", 0.3646, 0.1446, 0.8023], ["Al", 0.8438, 0.5114, 0.5095], ["N", 0.7746, 0.608, 0.9647], ["Al", 0.73, 0.8046, 0.6792], ["N", 0.0043, 0.6424, 0.6861], ["Al", 0.5141, 0.8013, 0.5628], ["N", 0.2671, 0.5693, 0.6021], ["Al", 0.0723, 0.7917, 0.8744], ["N", 0.2354, 0.9918, 0.8663], ["N", 0.8047, 0.6979, 0.8216], ["N", 0.6336, 0.446, 0.6935], ["N", 0.6209, 0.3293, 0.863], ["Al", 0.7157, 0.8189, 0.807], ["N", 0.0011, 0.8815, 0.7351], ["N", 0.2311, 0.619, 0.7506], ["N", 0.2158, 0.9527, 0.6456], ["Al", 0.5495, 0.4701, 0.8666], ["N", 0.7262, 0.5951, 0.5135], ["Al", 0.0692, 0.6511, 0.5014], ["N", 0.5788, 0.8562, 0.8377], ["N", 0.1199, 0.3582, 0.5861], ["Al", 0.2751, 0.1342, 0.8803], ["Al", 0.3362, 0.3288, 0.6549], ["N", 0.302, 0.8031, 0.9344], ["Al", 0.9692, 0.8407, 0.9359], ["N", 0.8509, 0.2847, 0.4836], ["Al", 0.7182, 0.419, 0.7368], ["N", 0.6466, 0.3117, 0.631], ["N", 0.6203, 0.0725, 0.7925], ["Al", 0.247, 0.9648, 0.8164], ["N", 0.6178, 0.8168, 0.7676], ["Al", 0.1442, 0.3886, 0.7096], ["Al", 0.2604, 0.4186, 0.5827], ["Al", 0.8814, 0.2859, 0.9271], ["Al", 0.9415, 0.7382, 0.7221], ["Al", 0.4296, 0.7076, 0.4927], ["Al", 0.0394, 0.4292, 0.5462], ["Al", 0.9149, 0.4612, 0.8525], ["Al", 0.8499, 0.0587, 0.8923], ["N", 0.5133, 0.6483, 0.5607], ["N", 0.345, 0.7943, 0.4602], ["N", 0.9607, 0.1938, 0.5443], ["N", 0.6339, 0.3464, 0.7754], ["N", 0.1362, 0.1399, 0.9838], ["N", 0.112, 0.5593, 0.5417], ["N", 0.9856, 0.5707, 0.6124], ["N", 0.8833, 0.4272, 0.5515], ["Al", 0.4339, 0.342, 0.5515], ["Al", 0.4529, 0.8142, 0.9282], ["N", 0.4112, 0.4139, 0.8796], ["Al", 0.9362, 0.3833, 0.769], ["N", 0.3156, 0.3369, 0.9616], ["N", 0.5602, 0.7401, 0.9591], ["Al", 0.5887, 0.9531, 0.6315], ["Al", 0.7712, 0.7352, 0.5117], ["N", 0.0268, 0.5528, 0.831], ["Al", 0.7647, 0.5165, 0.9214], ["Al", 0.1159, 0.6222, 0.5897], ["N", 0.5823, 0.0949, 0.6085], ["N", 0.839, 0.8387, 0.9684], ["Al", 0.1406, 0.2048, 0.7743], ["Al", 0.7425, 0.9297, 0.5638], ["N", 0.05, 0.1238, 0.7059], ["N", 0.8253, 0.0667, 0.7389], ["N", 0.3122, 0.6711, 0.524], ["N", 0.5593, 0.432, 0.5542], ["N", 0.1394, 0.1732, 0.9039], ["N", 0.6092, 0.7163, 0.6899], ["Al", 0.3129, 0.9744, 0.7532], ["Al", 0.6352, 0.3449, 0.9182], ["N", 0.9201, 0.8133, 0.8863], ["Al", 0.3959, 0.9168, 0.4854], ["Al", 0.9265, 0.1814, 0.739], ["N", 0.4582, 0.6984, 0.8868], ["Al", 0.4736, 0.97, 0.854], ["Al", 0.2472, 0.1934, 0.9519], ["Al", 0.486, 0.089, 0.9173], ["Al", 0.2462, 0.5438, 0.5132], ["N", 0.0972, 0.7897, 0.5176], ["N", 0.1845, 0.4132, 0.8882], ["Al", 0.8568, 0.5011, 0.5981], ["Al", 0.3187, 0.6793, 0.9012], ["N", 0.3057, 0.4069, 0.5305], ["N", 0.0607, 0.1526, 0.6142], ["Al", 0.5031, 0.7061, 0.8335], ["N", 0.0168, 0.684, 0.7643], ["Al", 0.0944, 0.2198, 0.567], ["N", 0.4944, 0.5222, 0.6355], ["N", 0.9808, 0.9621, 0.6529], ["N", 0.4651, 0.1888, 0.546], ["Al", 0.5782, 0.3055, 0.6789], ["N", 0.4024, 0.641, 0.6883], ["Al", 0.7329, 0.0897, 0.6956], ["Al", 0.8802, 0.3199, 0.6771], ["N", 0.7106, 0.9562, 0.6676], ["Al", 0.2169, 0.1003, 0.6262], ["N", 0.8519, 0.3266, 0.7292], ["N", 0.038, 0.7212, 0.9586], ["Al", 0.3081, 0.4349, 0.9189], ["N", 0.2175, 0.2822, 0.7378], ["N", 0.3549, 0.8128, 0.5782], ["N", 0.2247, 0.0919, 0.788], ["Al", 0.5759, 0.6482, 0.9142], ["N", 0.7252, 0.8269, 0.4747], ["Al", 0.949, 0.0732, 0.5754], ["N", 0.0911, 0.9218, 0.916], ["N", 0.507, 0.9374, 0.9074], ["N", 0.2396, 0.4917, 0.8205], ["N", 0.3329, 0.0875, 0.9283], ["N", 0.0797, 0.3514, 0.4988], ["Al", 0.1708, 0.6869, 0.9425], ["Al", 0.447, 0.172, 0.5998], ["Al", 0.6551, 0.1105, 0.8463], ["N", 0.611, 0.5042, 0.9135], ["Al", 0.1048, 0.2961, 0.6341], ["N", 0.7684, 0.3745, 0.9436], ["N", 0.6357, 0.8453, 0.5934], ["Al", 0.3475, 0.9203, 0.6122], ["Al", 0.9301, 0.2044, 0.8349], ["Al", 0.6713, 0.7068, 0.739], ["N", 0.2252, 0.225, 0.6555], ["N", 0.5008, 0.5793, 0.479], ["N", 0.7243, 0.0068, 0.8768], ["Al", 0.0897, 0.0351, 0.8808], ["N", 0.065, 0.7694, 0.6026], ["N", 0.3368, 0.0673, 0.5966], ["Al", 0.6083, 0.1209, 0.5516], ["N", 0.1762, 0.5837, 0.4669], ["Al", 0.1214, 0.5277, 0.7902], ["N", 0.8223, 0.9268, 0.8], ["Al", 0.1387, 0.028, 0.519], ["Al", 0.6117, 0.922, 0.4926], ["N", 0.0336, 0.8183, 0.8247], ["N", 0.7168, 0.57, 0.6057], ["N", 0.2202, 0.8699, 0.7776], ["Al", 0.7186, 0.3266, 0.8194], ["Al", 0.2488, 0.8124, 0.531], ["Al", 0.3506, 0.5565, 0.6468], ["Al", 0.7694, 0.0676, 0.7887], ["N", 0.996, 0.2385, 0.7855], ["N", 0.3329, 0.2321, 0.8456], ["N", 0.9521, 0.5682, 0.4804], ["N", 0.6078, 0.1704, 0.7096], ["Al", 0.7444, 0.7295, 0.5982], ["N", 0.5065, 0.0034, 0.4661], ["N", 0.3715, 0.8522, 0.7241], ["N", 0.4045, 0.9858, 0.8047], ["N", 0.2026, 0.1695, 0.5354], ["Al", 0.736, 0.5665, 0.8077], ["Al", 0.4669, 0.7801, 0.6896], ["N", 0.372, 0.3214, 0.6027]]}, "definitions": "The barrier for holes is the channel's valence edge less the insulator's, and that for electrons is the insulator's conduction edge less the channel's. By our own rule, the glass's valence edge passes over one filled level for every 20 anions, which in oxides usually puts it 0.2 to 0.7 eV under the highest, and with nitrogen can put it further. Its conduction edge passes over up to as many empty levels that are spread over fewer than ten atoms.", "run_times": ["r²SCAN and HSE06 on the channel's crystal in our DFT code (8 atoms): 64 s on 16 vCPUs (AMD EPYC).", "melt, quench and vibrations of the glass with PET-MAD, 6 runs (142 atoms): 3,089 to 3,964 s each on 4 vCPUs (AMD EPYC).", "r²SCAN relaxation of the glass in our DFT code, 6 runs (142 atoms): 77 to 174 s each on 16 vCPUs (AMD EPYC, Intel Xeon).", "levels of the glass in our DFT code, once with HSE06 and twice with dielectric-dependent PBE0, 6 runs (142 atoms): 147 to 551 s each on 16 vCPUs (AMD EPYC, Intel Xeon).", "melt and quench of the insulator on the channel with PET-MAD, 10 runs (316 atoms): 843 to 2,237 s each on 16 vCPUs (AMD EPYC, Intel Xeon).", "r²SCAN relaxation of the stack in our DFT code, 10 runs (316 atoms): 329 to 749 s each on 16 vCPUs (AMD EPYC, Intel Xeon)."]}